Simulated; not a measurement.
{"formula": "NaLiGe2Br6", "space_group": "C2/c", "property": "Bader charges", "method": {"name": "r²SCAN+rVV10, with Bader's analysis of the density", "program": "our DFT code", "known_error": "In our tests on over 100 crystals, our DFT code's and VASP's mean charges of an element differed by 0.01 e in the median, and by about 0.3 e at most, in perchlorates, where our DFT code's match a calculation with all the electrons."}, "notes": ["Sites are numbered by element in the order of the structure's list, and are given only where an element's atoms differ by 0.05 e or more.", "A Bader charge is not an oxidation state: in a salt it's usually smaller, and in an alloy it also counts how the atoms share the space.", "Our own script averages the atoms' charges, and gives any maximum of the density on a bond between two like atoms of a non-metal or metalloid to those atoms.", "The remaining notes are on the crystal's structure and ground state.", "The gap of a halide in r²SCAN+rVV10 is typically 25 to 35% too narrow, by our tests."], "values": {"mean_charges_e": {"Na": 0.87, "Li": 0.91, "Ge": 1.01, "Br": -0.63}, "charges_of_unlike_sites_e": {"Br1": -0.64, "Br2": -0.66, "Br3": -0.6}, "mean_basin_volumes_Å3": {"Na": 9.4, "Li": 4.1, "Ge": 19.0, "Br": 39.2}}, "structure": {"cell": {"a": 13.205, "b": 12.305, "c": 7.403, "beta": 103.67}, "sites": [["Na", "4e", 0, 0.0861, 0.25], ["Li", "4e", 0, 0.7323, 0.25], ["Ge", "8f", 0.2443, 0.4188, 0.9496], ["Br", "8f", 0.1226, 0.2344, 0.0864], ["Br", "8f", 0.1334, 0.0732, 0.6277], ["Br", "8f", 0.126, 0.3975, 0.6279]], "relaxed_in": "r²SCAN+rVV10", "starting_structure": "a calculated one from the Alexandria database"}, "ground_state": {"method": "r²SCAN+rVV10", "program": "our DFT code", "energy_above_hull_meV_per_atom": 30, "magnetic_order": "none"}, "run_times": {"this_property": ["Our DFT code, r²SCAN+rVV10 single point with Bader charges (20 atoms, 75 k-points): 32 s on 16 vCPUs (Intel Xeon)."]}}